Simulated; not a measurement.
{"formula": "K2EuGeSe5", "space_group": "P2_1/c", "property": "the gap in a hybrid made for molecules, with unscreened exchange at long range", "method": {"name": "a long-range corrected hybrid, starting from the crystal as relaxed in r²SCAN+rVV10", "program": "our DFT code", "settings": {"hybrid": "CAM-B3LYP"}, "run_in": "CAM-B3LYP", "as_run": ["Our DFT code calculated the crystal as relaxed in r²SCAN+rVV10, with no atom moved and in its magnetic order, in CAM-B3LYP, which has 19% exact exchange at short range and 65% at long range, with parameters fitted to molecules."], "in_general": "CAM-B3LYP (Yanai et al., 2004) and LC-ωPBE (Vydrov and Scuseria, 2006) lack a crystal's screening. Spin–orbit coupling and zero-point motion are left out. Allowing for those, in our tests CAM-B3LYP's gaps were 1 to 3 eV too wide in semiconductors and main-group oxides, and LC-ωPBE's 4 to 5, reaching 5 and 7 with partly filled d shells. CAM-B3LYP was within about 1 eV in alkali halides and alkaline-earth fluorides. Our DFT code gives the levels and the moments. Our own scripts find the band edges, taking levels between the k-mesh's points from a like hybrid of shorter range.", "caveats": ["With divalent europium a hybrid's gap can depend on the code. In HSE06, on the same structures of 18 such crystals, VASP's gap was 6 to about 75% narrower than that of our DFT code, with a median of 13%. The difference was mostly about 0.2 eV, so it matters most in narrow gaps. Our DFT code is probably nearer to HSE06's own result, since its all-electron and PAW gaps agreed within 3% in three such crystals, though no independent code has confirmed that."]}, "notes": ["Our DFT code calculated the crystal as relaxed in r²SCAN+rVV10, with no atom moved and in its magnetic order, in CAM-B3LYP, which has 19% exact exchange at short range and 65% at long range, with parameters fitted to molecules."], "values": {"band_gap_by_CAM-B3LYP_in_eV": 4.64}, "structure": {"cell": {"a": 11.747, "b": 9.885, "c": 8.801, "beta": 90.51}, "sites": [["K", "4e", 0.0417, 0.2042, 0.0223], ["K", "4e", 0.1985, 0.5496, 0.8705], ["Eu", "4e", 0.4844, 0.2283, 0.1029], ["Ge", "4e", 0.2525, 0.0175, 0.7985], ["Se", "4e", 0.0687, 0.5123, 0.1979], ["Se", "4e", 0.2531, 0.6425, 0.5037], ["Se", "4e", 0.2894, 0.2425, 0.8662], ["Se", "4e", 0.4066, 0.537, 0.1355], ["Se", "4e", 0.4181, 0.5649, 0.67]], "relaxed_in": "r²SCAN+rVV10", "starting_structure": "a measured one from the Crystallography Open Database"}, "notes_on_the_results": {"notes": ["Band gap (CAM-B3LYP): 4.64 eV, direct, at a point near k = (0.18, 0, 0.29). Both edges belong to the majority spin. The valence bands are as high at the zone-boundary point k = (0, 0.5, 0), to within 0.01 eV. r²SCAN+rVV10's own gap is 0.28 eV, and direct. Here k is in the reciprocal axes of the conventional cell. With divalent europium this gap depends on the code: VASP's is usually narrower than our DFT code's.", "Moments in CAM-B3LYP: Eu 6.91 (6.82 before) μB, with a net moment of 7.00 μB per formula unit."]}, "run_times": {"this_calculation": ["Our DFT code, CAM-B3LYP single point (36 atoms, 4 k-points, spin-polarised): 18 min on 32 vCPUs (Intel Xeon).", "Our DFT code, double-range-separated hybrid single point with band energies (36 atoms, 4 k-points, bands at 7 k-points, spin-polarised): 13 min on 32 vCPUs (AMD EPYC).", "Together these used 16 vCPU-hours."]}}